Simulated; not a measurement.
{"formula": "B2AsP", "space_group": "P-4m2", "property": "point defect", "of": {"defect": "Si on B's site"}, "method": {"name": "r²SCAN supercell at one k-point, searched from several starting structures in PBEsol, corrected for its size, and set against HSE06's band edges", "program": "VASP 6.6.1, with our DFT code for the band edges and the permittivity, and pydefect 0.10.1 for the correction"}, "notes": ["Charges from +1 to −1 were calculated, in a supercell of 68 atoms whose images lie 9.9 Å apart. There, at one mean-value k-point, away from Γ, VASP relaxed ten defect structures with PBEsol, and then, with r²SCAN, the best at each charge that the defect held. A relaxation stops, often at its first step in the second functional, once it is predicted to gain under 4 meV more in the first or 8 meV in the second, and that gain is counted. One that runs out of steps may have up to 50 meV left. The size correction (after Kumagai and Oba) uses a static permittivity of 9.1 to 9.2 by axis.", "Only the nearest neighbours are listed, so longer bonds may be left out.", "The remaining notes are on the crystal's structure and ground state.", "The gap in r²SCAN is typically 20 to 30% too narrow, by our tests."], "caution": "Some of these results are doubtful; see the notes after them.", "values": {"host_band_gap_eV": 1.8, "stable_charges": [1, 0], "further_charges_may_be_stable": true, "transition_levels": [{"charges": "+1/0", "above_valence_band_eV": 1.73, "below_conduction_band_eV": 0.08, "kind": "shallow donor"}], "formation_energy_with_fermi_level_at_valence_band_top_eV": {"+1": 1.01, "0": 2.74}, "formation_energy_with_fermi_level_in_mid_gap_eV": 1.91, "growth_for_these_energies": {"favours_the_defect": "most", "chemical_potentials_from_elements_at_0_K_eV": {"Si": -0.34, "B": -0.26}, "in_equilibrium_with": ["the phases into which the crystal would decompose, in its place", "elemental As", "solid BP from the Materials Project", "solid B₆P from the Materials Project", "solid SiAs₂ from the Materials Project"]}}, "structure": {"cell": {"a": 3.293, "c": 4.661}, "sites": [["B", "2g", 0, 0.5, 0.2624], ["As", "1a", 0, 0, 0], ["P", "1c", 0.5, 0.5, 0.5]], "relaxed_in": "r²SCAN", "starting_structure": "a calculated one from the Alexandria database"}, "ground_state": {"method": "r²SCAN", "program": "our DFT code", "energy_above_hull_meV_per_atom": 29, "magnetic_order": "none"}, "notes_on_the_results": {"notes": ["Aligned by the mean electrostatic potential, HSE06's valence-band top lies 0.34 eV below r²SCAN's, and its conduction-band bottom 0.16 eV above r²SCAN's, whose gap is 1.31 eV with the supercell's settings. Unless it is said below, a deep level stays put while those edges move, so its depth changes by that edge's shift.", "The level (+1/0) is shallow: no deeper state of its electron was found by a search that began in PBEsol, and a hydrogen-like model with a calculated band mass of 0.48 free-electron masses binds it by roughly 0.077 eV.", "At a charge of +1, it has 2 P at 2.18 Å and 2 As at 2.23 Å, where B had 2 P at 1.98 Å and 2 As at 2.05 Å.", "These energies put the crystal 29 meV per atom above its competing phases of other formulas, which is within the functional's error, so it is taken as level with them, which narrows the chemical potentials' range or fixes them.", "At a charge of −1 the extra electrons spread widely from each of the search's usual starting structures that settled in PBEsol, whose conduction band lies too low. A DX centre isn't ruled out."], "on_the_method": {"known_error": "Twenty donors' levels were 0.15 eV from measured ones on average, but the seven deeper than 0.1 eV were 0.4 off and the worst 1.4; formation energies were 0.5 eV off for Schottky and Frenkel pairs, nearly all in halides, and a like calculation of neutral oxygen vacancies was 0.8 eV off."}}, "run_times": {"this_property": ["Our DFT code, r²SCAN single point (4 atoms, 245 k-points): 5 s on 4 vCPUs (Intel Xeon).", "Our DFT code, HSE06 single point with band energies (4 atoms, 256 k-points, bands at 3 k-points): 16 s on 16 vCPUs (Intel Xeon).", "Our DFT code, r²SCAN single point with band energies (4 atoms, 567 k-points, bands at 4 k-points): 7 s on 4 vCPUs (Intel Xeon).", "Our DFT code, r²SCAN DFPT Γ-point phonons, permittivity and Born charges with their ground state (4 atoms, 490 k-points, 1,690-point k-mesh for the density and further k-points of its own for the field's response): 53 s on 4 vCPUs (AMD EPYC).", "pydefect, finite-size charge corrections, 9 runs: 2 to 3 s each on 4 vCPUs (AMD EPYC), summing to 24 s.", "Its runs, timed or not, include those on the perfect crystal, and any on an element, but not those behind its hull of competing phases."]}}